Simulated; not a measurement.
{"material": "Co(0001) on NbSi₂(0001) (C40 structure)", "family": "metal films on ceramics with which they would react", "design": {"metal": "Co(0001)", "substrate": "NbSi2(0001)"}, "method": "The DFT code. r²SCAN+rVV10 with PAW at 450 eV, with spin where the film is Fe, Co, Ni or Cr. A film of four planes (six for Ga, Sb and Bi) is strained to share a cell with the ceramic's slab, usually of up to 140 atoms. PET-MAD picks the best of 16 placings, and DFT relaxes the ceramic's upper half and the film's two nearest planes, with the rest of the film rigid. Barriers use the bulk's HSE06 band edges. Each material's crystal, surface energy and band edges were calculated once beforehand, and aren't among a design's timed runs.", "check_against_measurements": {"summary": "This method failed its check. On 45 pairs that would react, changes in the work of adhesion were 1.3 J/m² from those of liquid drops, mostly read at second hand, where 0.45 was allowed and predicting none gives 0.94. Under half of the large changes had the right sign. The drops' works were divided by 0.78, for temperature. A real drop lies on the products of its reaction, while this film lies on the unreacted crystal. The angle was not scored, and the height and any barrier are unchecked.", "properties": {}}, "no_result": "A structure did not settle.", "run_times": ["search of a film's placings with PET-MAD (196 atoms): 232 s on 16 vCPUs (AMD EPYC).", "r²SCAN+rVV10 relaxation of a slab, 7 runs (196 atoms): 4,853 to 5,402 s each on 60 vCPUs (Intel Xeon).", "r²SCAN+rVV10 relaxation of a slab, 2 runs (88 to 108 atoms): 72 to 2,894 s each on 16 vCPUs (Intel Xeon)."]}